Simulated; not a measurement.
{"property": "capture of carriers at a defect's level", "host": "wurtzite ZnO", "formula": "ZnO", "space_group": "P6_3mc", "defect": "Sn on a site of Zn", "symbol": "Sn_Zn", "level": "(+2/+1)", "series": ["Capture at the levels of Sn_Zn in wurtzite ZnO", "Capture at the (+2/+1) level of Sn_Zn in wurtzite ZnO, alone and with a neighbouring defect", "Capture at the (+2/+1) level of defects on a site of Zn in wurtzite ZnO", "Capture at the (+2/+1) level of Sn on a cation's site, in several hosts"], "method": "Every value is calculated by DFT, and not measured, in our plane-wave PAW DFT code. Each is under its method's name: the screened hybrid HSE06; DD-r²SCAN, which is r²SCAN with a share of 1/ε∞ = 0.229 of unscreened exact exchange; the middle-range hybrid HISS; or plain r²SCAN, whose gap is too narrow. The cell has 140 sites, on r²SCAN's lattice, with one mean-value k-point and smooth cutoffs centred on 510 eV (HSE06 and HISS) and 540 eV (DD-r²SCAN and r²SCAN). Each charge's start came from a search of many sites, shapes and spins in r²SCAN and HSE06, on an earlier build. HSE06 relaxed those starts. To find two states that a downhill path joins, one charge's structure is then given the other charge and relaxed. Each method relaxed both states at those spins, and followed each along the line through the minima, with closed shells kept unpolarised. Lower electronic states were searched for at both minima's structures, and not at the other points. The points take a looser SCF tolerance than the default, which moved a test's energy by under 0.2 meV. Where the carrier leaves its orbital on the defect, the difference of the two curves is extended as a straight line. Levels have Kumagai and Oba's correction (Phys. Rev. B 89, 195205), and count from that method's own band edges. The ions beyond the cell are added, as a second vibration that a point charge displaces, to the relaxation energies, Huang–Rhys factors, light, barriers and cross-sections. Cross-sections follow Alkauskas, Yan and Van de Walle (Phys. Rev. B 90, 075202), on each method's anharmonic curves. All take HSE06's electron–phonon coupling with the bands within 26 meV of the edge, uncorrected for the cell's charge, and a point charge's Sommerfeld factor at HSE06's harmonic mean mass. That analysis is by our own code. There is no spin–orbit coupling, dispersion term, vibrational entropy or narrowing of the gap by vibrations.", "lab_check": {"result": "This kind missed most of the marks that were set before it was compared with measurements. Only its levels passed. The figures are HSE06's, mostly for Si, Ge and GaN, and no gate oxide or silicon nitride was checked.", "levels": "Passed in HSE06 and DD-r²SCAN, and missed in the other two. 55 of 57 were found, and missed by 0.13 eV on average (10% of the gap), and by up to 0.67. DD-r²SCAN's missed by 0.13, HISS's by 0.18 and r²SCAN's by 0.28. Differences within a host missed by 0.14 eV, which is 90% of their mean size, though those over 0.2 eV had the right sign in 93% of pairs. The only three in oxides (Ga₂O₃ and ZnO) were all about 0.4 eV too shallow (34 to 71% of their depth). HSE06's gaps of GaN and AlN are 8% too narrow, and the other hybrids' 5 to 16% too wide. Oxides' gaps may be further off.", "relaxation_energies": "Missed. 20 were too large by 0.17 eV on average (53% of the measured mean), as an offset and not a factor, and the other hybrids' were larger still. In GaN about 0.07 eV of that comes from how the measured ones are defined. Changes within a host were good to 28%, and those over 0.1 eV had the right sign in 96% of pairs. Ten phonon energies were 37% too low, largely as they leave out the ions beyond the cell.", "light": "Missed. All 16 energies were too low, by 0.45 eV on average (17%; DD-r²SCAN's missed by 12% and HISS's by 11%) and by up to 1.3 in ZnO, though changes over 0.2 eV within a host all had the right sign. Ten widths in GaN were within 11% on average, but their order was unreliable.", "cross_sections": "Missed badly. 30 of 44 got a value. The 16 that release under three times their relaxation energy were off by a median factor of 10, and by up to 10⁵. The other 14 were off by a median factor of about 6,000, and by up to 10¹⁰ or more, nearly all too low, as were all 7 at attractive centres.", "barriers": "Missed. The cross-sections' own had a value for only 11, which missed by 0.02 eV on average, or as much as their size. Of the 16 classical barriers on the curves, 8 were under 0.1 eV, and the rest were 0.12 to 2.3 eV. So a high barrier or a small cross-section here doesn't show that the real capture is slow."}, "known_error": "A random sample, of 69 levels of 25 defects, was repeated in HSE06 in a cell about twice as large, at one k-point. In gaps over 2 eV the levels moved by 0.3% of the gap on average, the relaxation energies by 1.5% of their mean and the barriers by 5% of theirs. In narrower gaps those were 1.3%, 7% and 27%, the last mostly in a few cases. Cross-sections typically moved under twofold, but at worst by over 10⁵ (in Ge). By the later, fuller set of those repeats, about one in nine distances between the minima, and one in seven Huang–Rhys factors, moved by 10% or more. Searching 26 crossings in all coordinates changed their barriers by about 20% of their mean, and lowered 5 by over 0.1 eV. In a small cell, VASP's HSE06 repeated 172 sums of the two relaxation energies to 0.3% of their mean in the wider gaps, and to 0.5% in the narrower. In one more it ended in another electronic state, and was 55% higher. A barrier that rests on an extended curve is rough. Searching 61 defects again, with three times the random moves, found a lower state at 7 of their 183 stable charges (4%).", "definitions": "Q is the mass-weighted distance along the straight line from the higher charge's minimum (x = 0) to the lower's (x = 1). A charge's relaxation energy is its energy at the other's structure above its own minimum. Its phonon energy is from the cell's curvature along Q about that minimum, and its Huang–Rhys factor counts the phonons in its relaxation. A barrier on the curves is the least classical energy at which the two states meet, with the carrier at its band's edge. Tunnelling or a crossing off the line can make a real activation energy far lower, and a repulsive centre's field adds to it. Marcus's is (released − λ)²/4λ, for the mean relaxation energy λ, where the two are within twofold. A capture is inverted if it releases more than the final charge's relaxation energy. Light's energies are vertical ones, between the level and that band's edge. They're given where they lie in the gap and both charges keep the carrier on the defect, and don't show that it glows. A width is at half height, for a Gaussian. It takes one vibration along the line for all those in the cell, and so is narrower than they would give wherever soft and stiff ones both take part. A cross-section is for direct capture by many phonons alone, into one final structure, and is the coefficient over √(3kT/m), with the density-of-states mass. It leaves out capture through excited or hydrogen-like states, other vibrations, Auger capture and light, so a real one can be far larger. The carrier is taken to be in its band, though many oxides trap holes by themselves. A host's atom between the sites, with an empty site beside it, has sometimes just swung aside by about 1 Å, with its bonds whole. A small v is a vacancy.", "notes_with_values_in_HSE06_unless_they_name_another_method": ["Some of these results are doubtful; see the notes after them."], "band_gap_eV": {"HSE06": 2.54, "DD-r²SCAN": 3.35, "HISS": 3.46, "r²SCAN": 1.26}, "level_above_valence_band_eV": {"HSE06": 2.32, "DD-r²SCAN": 2.85, "HISS": 3.1, "r²SCAN": 1.27}, "distance_between_the_minima_u½Å": {"HSE06": 1.1, "DD-r²SCAN": 1.2, "HISS": 1.26, "r²SCAN": 0.82}, "longest_move_of_an_atom_Å": {"HSE06": 0.09, "DD-r²SCAN": 0.1, "HISS": 0.12, "r²SCAN": 0.06}, "part_of_each_relaxation_energy_from_ions_beyond_the_cell_eV": 0.21, "states": [{"charge": 2, "net_spin_μB": 0, "structure_in_HSE06": "One Sn lies on a 4-fold site of Zn, with 4 O at 1.96 to 1.97 Å.", "relaxation_energy_eV": {"HSE06": 0.5, "DD-r²SCAN": 0.59, "HISS": 0.74, "r²SCAN": 0.33}, "phonon_energy_meV": {"HSE06": 46, "DD-r²SCAN": 49, "HISS": 55, "r²SCAN": 40}, "Huang_Rhys_factor": {"HSE06": 9.4, "DD-r²SCAN": 11.0, "HISS": 13.0, "r²SCAN": 6.1}}, {"charge": 1, "net_spin_μB": 1, "structure_in_HSE06": "One Sn lies on a 4-fold site of Zn, with 4 O at 2.01 to 2.03 Å.", "relaxation_is_a_rough_one_from_an_extended_curve_in": "HSE06, DD-r²SCAN, HISS and r²SCAN", "relaxation_energy_eV": {"HSE06": 0.36, "DD-r²SCAN": 0.41, "HISS": 0.49, "r²SCAN": 0.27}, "phonon_energy_meV": {"HSE06": 29, "DD-r²SCAN": 31, "HISS": 36, "r²SCAN": 26}, "Huang_Rhys_factor": {"HSE06": 8.4, "DD-r²SCAN": 9.4, "HISS": 11.0, "r²SCAN": 5.4}}], "electron_capture": {"reaction": "Sn_Zn(+2) + e⁻ → Sn_Zn(+1)", "centre": "attractive", "energy_released_eV": {"HSE06": 0.22, "DD-r²SCAN": 0.5, "HISS": 0.36, "r²SCAN": -0.01}, "barrier_rests_on_an_extended_curve_in": "HSE06, DD-r²SCAN and HISS", "barrier_on_the_curves_eV": {"HSE06": 0.01, "DD-r²SCAN": 0.01, "HISS": 0.01, "r²SCAN": 0.08}, "Marcus's_barrier_eV": {"HSE06": 0.03, "DD-r²SCAN": 0.0, "HISS": 0.02, "r²SCAN": 0.08}, "absorbed_light_that_frees_the_carrier_eV": {"HSE06": 0.72, "DD-r²SCAN": 1.09, "HISS": 1.1, "r²SCAN": 0.32}, "no_cross_section": "No usable electron–phonon coupling was obtained."}, "hole_capture": {"reaction": "Sn_Zn(+1) + h⁺ → Sn_Zn(+2)", "centre": "repulsive", "energy_released_eV": {"HSE06": 2.32, "DD-r²SCAN": 2.85, "HISS": 3.1, "r²SCAN": 1.27}, "barrier_rests_on_an_extended_curve_in": "HSE06 and r²SCAN", "barrier_on_the_curves_eV": {"r²SCAN": "0.3 to 0.5, by where the extension begins"}, "Marcus's_barrier_eV": {"HSE06": 2.06, "DD-r²SCAN": "over 2.5", "HISS": "over 2.5", "r²SCAN": 0.77}, "emitted_light_eV": {"HSE06": 1.82, "DD-r²SCAN": 2.26, "HISS": 2.36, "r²SCAN": 0.93}, "its_width_at_0_K_eV": {"HSE06": 0.43, "DD-r²SCAN": 0.48, "HISS": 0.54, "r²SCAN": 0.35}, "no_cross_section": "No usable electron–phonon coupling was obtained."}, "agreement_between_methods": {"the_level_lies": {"in the gap's upper half": "HSE06, DD-r²SCAN and HISS", "outside the gap": "r²SCAN"}, "the_lower_barrier_on_the_curves_is": {"the electron's": "HSE06, DD-r²SCAN and HISS"}, "the_electron's_capture_is": {"not inverted": "HSE06, HISS and r²SCAN", "inverted": "DD-r²SCAN"}, "the_hole's_capture_is": {"inverted": "HSE06, DD-r²SCAN, HISS and r²SCAN"}, "range_of_λ_among_the_hybrids_as_percent_of_its_mean": 35}, "atoms_in_HSE06": {"orbital_that_takes_the_carrier": "By Löwdin's projections at x = 0.5 and one k-point, which can make like atoms differ, it has 16% on Sn1 (mostly s), and 21% on the half of the atoms that is furthest from the defect.", "bonds_and_near_distances_that_change_most_Å_from_+2_to_+1": ["O2–Sn1 1.956 → 2.015", "O1–Sn1 1.956 → 2.015", "O3–Sn1 1.956 → 2.014", "O4–Sn1 1.971 → 2.026", "Zn2–O5 2.065 → 2.022", "Zn1–O2 2.096 → 2.053"], "columns": "atom | place at x = 0, in Å from the defect's middle | move to x = 1, in Å | moments at x = 0 and 1, in μB | Bader charges likewise", "nearest_atoms": ["Sn1 | 0.00 0.00 0.00 | 0.00 0.00 0.04 | 0.00 0.19 | 2.42 2.15", "O1 | 1.62 0.94 -0.57 | 0.04 0.02 -0.02 | 0.00 0.07 | -1.29 -1.30", "O2 | 0.00 -1.87 -0.58 | 0.00 -0.04 -0.02 | 0.00 0.07 | -1.29 -1.30", "O3 | -1.62 0.94 -0.57 | -0.04 0.02 -0.02 | 0.00 0.07 | -1.29 -1.30", "O4 | 0.00 0.00 1.97 | 0.00 0.00 0.09 | 0.00 0.07 | -1.29 -1.30", "O5 | 0.00 0.00 -3.08 | 0.00 0.00 -0.06 | 0.00 0.01 | -1.31 -1.32", "Zn1 | 0.00 -1.92 -2.67 | 0.00 0.01 0.02 | 0.00 0.01 | 1.31 1.30", "Zn2 | 0.00 0.01 -5.14 | 0.00 0.00 -0.02 | 0.00 0.01 | 1.31 1.30"]}, "curves_in_HSE06": {"columns": "x | Q in u½Å | the cell's energy in eV above its own minimum, of Sn_Zn(+2) | of Sn_Zn(+1). Brackets mark a point that the curve leaves out, as one charge's electrons are changing their state there or before it, and a dash one that wasn't obtained.", "points": ["-2.73 | -3.01 | 2.615 | (2.873)", "-2.04 | -2.25 | 1.413 | (1.679)", "-1.37 | -1.51 | 0.612 | (0.870)", "-0.68 | -0.75 | 0.147 | (0.366)", "0.00 | 0.00 | 0.000 | (0.112)", "0.25 | 0.28 | 0.019 | (0.062)", "0.50 | 0.55 | 0.075 | 0.028", "0.75 | 0.83 | 0.166 | 0.007", "1.00 | 1.10 | 0.292 | 0.000", "2.11 | 2.33 | 1.240 | 0.185", "2.95 | 3.25 | 2.319 | 0.629", "3.81 | 4.20 | (3.713) | 1.405", "4.75 | 5.24 | (5.413) | 2.594"]}, "host_crystal": {"primitive_cell_Å": ["3.2354 0.0000 0.0000", "-1.6177 2.8020 0.0000", "0.0000 0.0000 5.2115"], "supercell_matrix": [[2, 4, -1], [1, -3, -1], [-4, -3, -1]], "nearest_image_Å": 12.4, "means_over_directions_in_r²SCAN": {"optical_permittivity": 4.36, "static_permittivity": 9.08, "mean_longitudinal_optical_phonon_meV": 70}, "masses_of_one_band_and_valley_in_HSE06": {"electron": {"density_of_states": 0.25, "harmonic_mean": 0.25}, "hole": {"density_of_states": 1.7, "harmonic_mean": 0.7}}}, "notes_on_the_results": {"notes_with_values_in_HSE06_unless_they_name_another_method": ["In r²SCAN the level lies outside the gap, so one of the two charges would give up its carrier to a band.", "In r²SCAN the carrier's orbital reaches across much of the cell, so its values may depend on the cell's size."]}, "run_times": ["HSE06 relaxation and search for lower electronic states in our DFT code, 3 runs (140 atoms): 19 to 21 s each on one H100.", "HSE06 in our DFT code: both charges' relaxations, the points of both curves, and the searches for lower electronic states (140 atoms): 148 s on one H100.", "HSE06 relaxation of the perfect supercell, and band edges in the primitive cell, in our DFT code (140 atoms): 13 s on one H200.", "HSE06 electron–phonon couplings with the band edges in our DFT code (140 atoms): 75 s on one H100.", "DD-r²SCAN in our DFT code: both charges' relaxations, the points of both curves, and the searches for lower electronic states (140 atoms): 179 s on one H100.", "DD-r²SCAN relaxation of the perfect supercell, and band edges in the primitive cell, in our DFT code (140 atoms): 17 s on one H200.", "HISS in our DFT code: both charges' relaxations, the points of both curves, and the searches for lower electronic states (140 atoms): 182 s on one H100.", "HISS relaxation of the perfect supercell, and band edges in the primitive cell, in our DFT code (140 atoms): 26 s on one H200.", "r²SCAN in our DFT code: both charges' relaxations, the points of both curves, and the searches for lower electronic states (140 atoms): 579 s on 32 vCPUs (AMD EPYC 9755).", "r²SCAN relaxation of the perfect supercell, and band edges in the primitive cell, in our DFT code (140 atoms): 12 s on 32 vCPUs (AMD EPYC)."]}